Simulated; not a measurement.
{"formula": "ZrTiGa6", "space_group": "P4/mmm", "property": "orbital make-up of the electronic states", "method": {"name": "r²SCAN, with Löwdin's projections of the states", "program": "our DFT code", "known_error": "In our tests on 61 crystals, our DFT code and VASP agreed within 0.05 eV on a centre and 1 point on a share nine times in ten, but another choice of orbitals often changes a share by 10 to 60% of itself, and typically moves a centre by 0.1 eV, or by 0.3 for an early metal's d and 0.7 for a metal's p."}, "notes": ["Our DFT code projects the states on free atoms' orbitals, made orthogonal by Löwdin's method, and our own script averages over energy, so counts and shares are approximate.", "A shell's centre is the mean energy of the middle 80% of its filled states, over all its element's atoms, and its marks are the means around their 10% and 90% points. Its count includes its share of the bonds, so a formally empty shell has one too.", "Energies are from the Fermi level, and states are counted down to −17 eV. A shell may have gaps between its marks, so its centre is a mean and needn't be a level. Weight in a distant band can pull a mark far out, and the centre too.", "Densities of states are of both spins, and are converged to about 5%, except beside narrow peaks and in dips. Those at the Fermi level are averaged over about 0.1 eV, so beside a steep edge they take in its tail.", "The rest of the states lies in shells that aren't named, such as most elements' outer s, or in no orbital, as between the atoms. Most metals' empty p shells aren't projected on, so their neighbours' counts and shares take in part of that weight."], "structure": {"cell": {"a": 4.032, "c": 8.023}, "sites": [["Zr", "1a", 0, 0, 0], ["Ti", "1b", 0, 0, 0.5], ["Ga", "1c", 0.5, 0.5, 0], ["Ga", "1d", 0.5, 0.5, 0.5], ["Ga", "4i", 0, 0.5, 0.2597]], "relaxed_in": "r²SCAN", "starting_structure": "a calculated one from the Alexandria database"}, "values": {"filled_shells": {"Zr 4d": {"electrons_per_atom": 3.3, "centre_eV": -3.03, "lower_mark_eV": -6.9, "upper_mark_eV": -0.8}, "Ti 3d": {"electrons_per_atom": 3.0, "centre_eV": -2.25, "lower_mark_eV": -5.8, "upper_mark_eV": -0.4}, "Ga 4s": {"electrons_per_atom": 1.1, "centre_eV": -6.93, "lower_mark_eV": -10.7, "upper_mark_eV": -2.1}, "Ga 4p": {"electrons_per_atom": 2.1, "centre_eV": -4.45, "lower_mark_eV": -9.4, "upper_mark_eV": -1.3}}, "states_at_the_fermi_level_per_eV_per_atom": 0.47, "mean_states_per_eV_per_atom_in_ranges_from_the_fermi_level": {"−1.5 to 0 eV": 0.31, "−0.3 to 0 eV": 0.39, "0 to 0.3 eV": 0.55, "0 to 1.5 eV": 0.71}, "shares_at_the_fermi_level_percent": {"Ga 4p": 32, "Ti 3d": 31, "Ga 4s": 18, "Zr 4d": 15, "the rest": 4}, "states_at_the_fermi_level_per_eV_per_atom_of_its_element": {"Zr 4d": 0.55, "Ti 3d": 1.17, "Ga 4s": 0.11, "Ga 4p": 0.2}}, "ground_state": {"method": "r²SCAN", "program": "our DFT code", "energy_above_hull_meV_per_atom": 62, "magnetic_order": "none"}, "notes_on_the_results": {"notes": ["Within 1.5 eV of the Fermi level the density of states, per eV and atom and averaged over about 0.1 eV, is highest (0.99) at +0.95 eV. Within 1.5 eV of the Fermi level it is lowest (0.26) at −1.05 eV."]}, "run_times": {"this_property": ["Our DFT code, r²SCAN single point with density of states (8 atoms, 405 k-points, 2,048-point k-mesh for the density of states): 60 s on 4 vCPUs (Intel Xeon)."]}}